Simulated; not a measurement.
{"formula": "K2CuIBr6", "space_group": "I4/mmm", "property": "refractive index and optical absorption", "method": {"name": "r²SCAN+rVV10 by independent particles, moved to HSE06's gap, without excitons, local fields, phonons or spin–orbit coupling", "program": "dft", "known_error": "In our tests on 54 crystals with direct gaps over 1.2 eV, it missed the refractive index measured below the gap by 3% on average, while Abbe numbers were about a quarter too high, and absorption near the edge was often only half the measured."}, "notes": ["Local fields, which are strong in a molecule or a molecular ion, would lower the index most along its bonds, and can halve the birefringence. If p, d or f levels of I form a band edge, spin–orbit coupling mixes them, which can shrink the spread between polarisations.", "The onsets share the error of HSE06's gap. In our tests on 80 compounds of Cu or Ag, HSE06 missed the measured gap by 0.35 eV on average, and was usually too narrow.", "Coordinates of k are in the reciprocal axes of the conventional cell.", "The remaining notes are on the crystal's structure and ground state.", "The ground state's two gaps alone don't show whether spin–orbit coupling has inverted the bands.", "r²SCAN+rVV10 puts Cu's and Ag's filled d levels too high, so such a compound's gap is typically 1 to 2 eV too narrow, and can close.", "With spin–orbit coupling a gap in r²SCAN+rVV10 is usually too narrow, unless the bands are inverted, so it needn't be nearer the real one than the gap without."], "caution": "Some of these results are doubtful; see the notes after them.", "structure": {"cell": {"a": 7.652, "c": 11.505}, "sites": [["K", "4d", 0, 0.5, 0.25], ["Cu", "2a", 0, 0, 0], ["I", "2b", 0, 0, 0.5], ["Br", "4e", 0, 0, 0.2033], ["Br", "8h", 0.2459, 0.2459, 0]], "relaxed_in": "r²SCAN+rVV10", "starting_structure": "a calculated one from the Alexandria database"}, "values": {"refractive_index_at_long_wavelengths": 3.68, "electronic_permittivity": 14.8, "refractive_index_at_589_nm": 1.98, "refractive_index_at_589_nm_by_polarisation": {"across c": 1.52, "along c": 2.9}, "birefringence_at_long_wavelengths": 2.4, "birefringence_at_589_nm": 1.383, "abbe_number": null, "onset_of_direct_absorption_at_1_per_μm_eV": 0.67, "onset_above_band_gap_eV": 0.1, "onset_of_direct_absorption_at_10_per_μm_eV": 0.97, "direct_absorption_at_589_nm_per_μm": 51, "efficiency_of_an_ideal_solar_cell_0.5_μm_thick_by_direct_absorption_percent": 17.0}, "ground_state": {"method": "r²SCAN+rVV10", "program": "dft", "energy_above_hull_meV_per_atom": 94, "magnetic_order": "none"}, "notes_on_the_results": {"notes": ["Every transition is moved up by 0.32 eV, which makes the least direct gap 0.67 eV, as in HSE06. The band gap in HSE06 is 0.57 eV, and without phonons nothing is absorbed between the two.", "The transition across r²SCAN+rVV10's least direct gap, at a point near k = (0, 0, 0.51), is allowed: its Kane energy 2|p|²/m is 3.50 eV, as a mean over polarisations (5.3 across c and 0.00 along c). That is summed over the 2 transitions within about 0.03 eV of the lowest.", "Some polarisation reaches 1 per μm at 0.67 eV, and at 1.36 eV all of them do, a spread of 0.69 eV. By axis, it is first reached at 0.67 eV across c and 1.36 eV along c.", "Up to 8 eV, the mean ε₂, smoothed by 0.1 eV, has peaks of 31 at 1.4 eV and 1.4 at 4.6 eV.", "Light of 589 nm lies above the direct gap, so the index there is the real part of a complex one, which we haven't tested and which can change fast with the wavelength. The mean index doesn't rise from 656 nm to 486, where it is 2.29 and 1.13, so it has no Abbe number.", "The mean indices, the absorption, its onsets and the efficiency are from n and k averaged over the three principal polarisations, whose permittivities are the eigenvalues of the complex tensor. The electronic permittivity is the mean of those eigenvalues in the static limit, and so needn't be the mean index squared. At 589 nm the three polarisations have indices of 1.52, 1.52 and 2.90, and coefficients 4πk/λ of 68, 68 and 16 per μm. Where the polarisations differ much, a real film or powder can be far from their mean, depending on its grains' size and orientation. Strong transitions at lower photon energies push at least one polarisation's ε₁ near or below zero there. Local fields and those transitions' lifetimes would move and weaken that resonance, so the values at this wavelength are only rough.", "Sunlight (AM1.5G) offers 63.8 mA/cm² above the band gap of 0.57 eV, of which a film 500 nm thick on a mirror, with no reflection at its front, absorbs 60.9 by direct transitions. With only the radiative loss of a perfect absorber with that gap, a film's efficiency would be 17.0%.", "Where absorption is strong near so narrow a direct gap, a small error in that gap changes the index greatly, even at long wavelengths. So the index, the permittivity and any birefringence may be far off.", "Spin–orbit coupling, which is left out, narrows the least direct gap by 0.14 eV, and may move the onsets by as much."]}, "run_times": {"this_property": ["HSE06 single point with band energies, 4 runs (10 atoms, 75 k-points): from 15 s (bands at 7 k-points) to 41 s (bands at 5 k-points) on 16 vCPUs, summing to 2.0 min.", "HSE06 single point (10 atoms, 75 k-points): 22 s on 16 vCPUs (Intel Xeon).", "r²SCAN+rVV10 single point with independent-particle optics (10 atoms, 5×5×5 k-mesh, 107 bands, k·p interpolation between the k-points): 96 s on 4 vCPUs (Intel Xeon).", "r²SCAN+rVV10 single point with independent-particle optics (10 atoms, 5×5×5 k-mesh, 1 k-point for the optics, 14 empty bands): 64 s on 4 vCPUs (Intel Xeon).", "Together these used 48 vCPU-minutes."]}}